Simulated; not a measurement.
{"series": "Capture at the (+1/0) level of F_O in wurtzite ZnO, alone and with a neighbouring defect", "what_changes": "the neighbour", "about": "These values are gathered from the members' own records, and the series may have further members that aren't given here. A pair of members is compared in the methods that have both. The methods disagree on it if two put it in opposite orders, each by more than any stated margin, and it's otherwise too close to tell if one is within that margin. Signs are counted likewise. A percentage is null where the mean size is within the margin. Agreement between methods doesn't show that they're right.", "quantities": [{"quantity": "the level above the valence band, in eV", "methods_and_checks": ["DFT, in supercells of 120 to 224 sites, with the screened hybrid HSE06, r²SCAN with 1/ε∞ of exact exchange (DD-r²SCAN), the middle-range hybrid HISS and plain r²SCAN. Each has its own band edges and its own curves, along the line between the two charges' minima. A small v is a vacancy. HSE06's levels passed their lab check, missing 55 measured ones, mostly in Si, Ge and GaN, by 0.13 eV on average (10% of the gap), while HISS's and r²SCAN's failed it. HSE06's differences within a host missed by 0.14 eV, nearly their own mean size, its only three in oxides were about 0.4 eV too shallow, and no gate oxide or silicon nitride was checked."], "members": [{"member": "F_O–v_Zn", "note": "Its own record has further notes. It's outside the gap in r²SCAN.", "DD-r²SCAN": 0.89, "HISS": 0.9, "r²SCAN": -0.13}, {"member": "F_O–H_i", "note": "+1 is never the stable charge. Its own record has further notes.", "HSE06": 1.18, "r²SCAN": 0.35}, {"member": "F_O–N_O", "HSE06": 0.97, "DD-r²SCAN": 1.48, "HISS": 1.51, "r²SCAN": 0.27}, {"member": "Cu_Zn–F_O", "HSE06": 2.15, "DD-r²SCAN": 2.73, "r²SCAN": 1.12}, {"member": "Ag_Zn–F_O", "note": "Its own record has further notes.", "HSE06": 0.75, "HISS": 1.07}, {"member": "F_O–In_Zn", "note": "+1 is never the stable charge. Its own record has further notes. In F_O–In_Zn(0), F has left its site.", "HSE06": 2.34}]}, {"quantity": "the mean of the two charges' relaxation energies, in eV", "methods_and_checks": ["DFT, in supercells of 120 to 224 sites, with the screened hybrid HSE06, r²SCAN with 1/ε∞ of exact exchange (DD-r²SCAN), the middle-range hybrid HISS and plain r²SCAN. Each has its own band edges and its own curves, along the line between the two charges' minima. A small v is a vacancy. These missed their lab check: 20 in HSE06, mostly in GaN, were too large by 0.17 eV on average (53% of their mean), as an offset and not a factor, though changes within a host were good to 28%."], "members": [{"member": "F_O–v_Zn", "note": "Its own record has further notes.", "HSE06": 0.64, "DD-r²SCAN": 0.86, "HISS": 1.01, "r²SCAN": 0.24}, {"member": "F_O–H_i", "note": "+1 is never the stable charge. Its own record has further notes. r²SCAN's rests on an extended curve.", "HSE06": 1.13, "r²SCAN": 0.74}, {"member": "F_O–N_O", "note": "r²SCAN's rests on an extended curve.", "HSE06": 0.69, "DD-r²SCAN": 0.77, "HISS": 0.9, "r²SCAN": 0.45}, {"member": "Cu_Zn–F_O", "HSE06": 0.9, "DD-r²SCAN": 0.95, "r²SCAN": 0.65}, {"member": "Ag_Zn–F_O", "note": "Its own record has further notes. r²SCAN's rests on an extended curve.", "HSE06": 0.82, "DD-r²SCAN": 0.87, "HISS": 0.98, "r²SCAN": 0.61}, {"member": "F_O–In_Zn", "note": "+1 is never the stable charge. Its own record has further notes. In F_O–In_Zn(0), F has left its site. HSE06's rests on an extended curve."}]}, {"quantity": "the classical barrier to capturing an electron, in eV, where the level is in the gap and the curves give one under 2.5", "methods_and_checks": ["DFT, in supercells of 120 to 224 sites, with the screened hybrid HSE06, r²SCAN with 1/ε∞ of exact exchange (DD-r²SCAN), the middle-range hybrid HISS and plain r²SCAN. Each has its own band edges and its own curves, along the line between the two charges' minima. A small v is a vacancy. These missed their lab check: half of 16 in HSE06 were 0.12 to 2.3 eV where the measured activation energy is under 0.09, so a high one doesn't show that the real capture is slow."], "members": [{"member": "F_O–v_Zn", "note": "Its own record has further notes. HSE06's is 0.6 to 1.1, by where the extension begins. DD-r²SCAN's and HISS's rest on an extended curve. In HSE06 the range of the electron's barrier includes an extension from a point at which two orbitals seem to mix, which tends to be too high."}, {"member": "F_O–H_i", "note": "+1 is never the stable charge. Its own record has further notes.", "HSE06": 0.01, "r²SCAN": 0.01}, {"member": "F_O–N_O"}, {"member": "Cu_Zn–F_O", "HSE06": 0.07, "DD-r²SCAN": 0.02, "r²SCAN": 0.09}, {"member": "Ag_Zn–F_O", "note": "Its own record has further notes.", "HSE06": 0.29, "DD-r²SCAN": 0.59, "HISS": 0.52}, {"member": "F_O–In_Zn", "note": "+1 is never the stable charge. Its own record has further notes. In F_O–In_Zn(0), F has left its site. HSE06's rests on an extended curve."}]}, {"quantity": "the classical barrier to capturing a hole, in eV, where the level is in the gap and the curves give one under 2.5", "methods_and_checks": ["DFT, in supercells of 120 to 224 sites, with the screened hybrid HSE06, r²SCAN with 1/ε∞ of exact exchange (DD-r²SCAN), the middle-range hybrid HISS and plain r²SCAN. Each has its own band edges and its own curves, along the line between the two charges' minima. A small v is a vacancy. These missed their lab check: half of 16 in HSE06 were 0.12 to 2.3 eV where the measured activation energy is under 0.09, so a high one doesn't show that the real capture is slow."], "members": [{"member": "F_O–v_Zn", "note": "Its own record has further notes. DD-r²SCAN's rests on an extended curve.", "HSE06": 0.02, "DD-r²SCAN": 0.0, "HISS": 0.0}, {"member": "F_O–H_i", "note": "+1 is never the stable charge. Its own record has further notes. HSE06's rests on an extended curve.", "HSE06": 0.0, "r²SCAN": 0.06}, {"member": "F_O–N_O", "note": "HSE06's, HISS's and r²SCAN's rest on an extended curve.", "HSE06": 0.05, "r²SCAN": 0.01}, {"member": "Cu_Zn–F_O", "note": "r²SCAN's rests on an extended curve.", "r²SCAN": 0.04}, {"member": "Ag_Zn–F_O", "note": "Its own record has further notes. HSE06's, DD-r²SCAN's, HISS's and r²SCAN's rest on an extended curve.", "HSE06": 0.0, "DD-r²SCAN": 0.02, "HISS": 0.0, "r²SCAN": 0.1}, {"member": "F_O–In_Zn", "note": "+1 is never the stable charge. Its own record has further notes. In F_O–In_Zn(0), F has left its site."}]}]}